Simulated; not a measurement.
{"material": "I4/mcm Zr₂Ni(101) on P-62m Pd₂Ge(10-10)", "family": "joints between two conductors", "design": {"substrate": "Pd2Ge", "film": "Zr2Ni", "fit": 1}, "method": "One abrupt interface between two stoichiometric slabs in vacuum, at 0 K, with the film strained to the substrate. Indices are on the axes of each space group's standard setting. Each crystal was relaxed beforehand in r²SCAN+rVV10 in VASP. The learned potential PET-MAD ranked its faces and endings, and with D3 chose the arrangement, and but for magnetic metals and some other magnets set the film's thinning and inner displacements and each slab's far face, which DFT holds as they are. r²SCAN+rVV10 in our DFT code (PAW, 480 eV, dipole correction) relaxed up to 6 Å on each side of the interface, and the same atoms of each slab alone, for up to three pairs of endings. The values are those of the pair with the highest work of separation less the cost of its two cuts, which is the potential's less what the bare slabs gain in DFT.", "check_against_measurements": {"summary": "The works were compared with published values for 30 pairs. The 6 pairs of solid elements, whose values rest on estimated surface energies, were 0.27 J/m² off (root mean square), but the 24 of a metal on a carbide, nitride or boride, mostly measured as liquid drops and then raised by 28% (the median by which the solid metals' calculated surface energies exceed their liquids' measured surface tensions), were 1.3 J/m² too high on average, and their differences hardly beat predicting none (1.15 against 1.26 J/m²). The work functions of 41 faces, nearly all of elements, were 0.31 eV off, and 0.11 eV too low on average. Works between other compounds, and the distance, are unchecked. About a fifth of the library was added after this comparison: most of its magnets, ordered alloys and semimetals, every crystal of over 24 atoms, and those with Pr, Nd or a noble gas.", "properties": {"work of separation": {"bar": "missed, with an error in a change of 1.18 J/m², against a bar of 0.45 and 1.44 for predicting no change", "least_change_taken_as_resolved": "1.45 J/m²"}, "contact potential": {"bar": "missed, with an error in a change of 0.41 eV, against a bar of 0.30 and 0.82 for predicting no change", "least_change_taken_as_resolved": "0.45 eV"}}}, "warnings": ["Nothing tests how far the two crystals would react in time, or whether this interface could be grown. Other faces, endings or oxygen contents can give very different values."], "caution": "Some of these results are doubtful; see the notes after them.", "substrate": {"formula": "Pd2Ge", "space_group": "P-62m", "lattice_lengths_A": [6.668, 6.668, 3.485], "face": "(10-10)", "cells_in_the_ending": 1, "outer_planes_before_relaxing": "Pd, Ge at 0.4 Å, Pd at 0.7 Å, Pd at 2.0 Å", "on_the_relaxed_bare_face": "each element's outermost atom lies at a depth of 0.0 Å for Pd and 0.3 Å for Ge", "bare_work_function_eV": 4.66}, "film": {"formula": "Zr2Ni", "space_group": "I4/mcm", "lattice_lengths_A": [6.451, 6.451, 5.235], "face": "(101)", "cells_in_the_ending": 1, "outer_planes_before_relaxing": "Zr, Ni at 0.3 Å, Zr at 0.7 Å, Zr at 2.0 Å", "on_the_relaxed_bare_face": "each element's outermost atom lies at a depth of 0.0 Å for Zr and 0.4 Å for Ni", "note": "The lattice lengths are the unstrained crystal's, and the bare levels the strained film's.", "bare_work_function_eV": 3.54}, "fit": "4 cells of Zr₂Ni(101) on 5 of Pd₂Ge(10-10), with [010] along [1-210], in 116.2 Å² and 162 atoms; the film is strained by +4.9% and +3.4% in the plane and −4.7% along its normal", "values": {"work_of_separation_J_per_m2": 3.85, "shortest_distance_across_A": 2.41, "contact_potential_eV": -1.12}, "standard_errors": {}, "definitions": {"work_of_separation_J_per_m2": "The energy to part the interface into two relaxed slabs, with the film still strained.", "shortest_distance_across_A": "The shortest distance between an atom of the substrate and one of the film.", "contact_potential_eV": "The film's work function less the substrate's, on the bare faces that join."}, "search": ["the learned potential PET-MAD, with D3's dispersion, relaxed 48 placings of 3 pairs of endings, and has a work of separation of 4.12 J/m² for this one", "Pd₂Ge ends, before relaxing and in one cell of its face, in Pd, Ge at 0.4 Å, Pd at 0.7 Å, Pd at 2.0 Å", "Zr₂Ni ends, before relaxing and in one cell of its face, in Zr, Ni at 0.3 Å, Zr at 0.7 Å, Zr at 2.0 Å"], "other_endings": ["in the same DFT with Pd₂Ge ending in Pd, Ge at 0.3 Å, Pd at 0.7 Å, Pd₂Ge at 2.3 Å, which ranks 0.28 J/m² behind: contact potential −1.23 eV and work of separation 3.50 J/m², with a bare work function of 4.77 eV for Pd₂Ge and Ni–Ge nearest across (its joined cell's furthest atom, of Pd, moved 2.06 Å; less sure, for a rearranged joined cell and the start of a reaction or of mixing)", "in the same DFT with Pd₂Ge ending in Pd₂Ge, Pd at 1.5 Å, Ge at 1.9 Å, Pd at 2.3 Å, which ranks 0.48 J/m² behind: contact potential −1.12 eV and work of separation 3.37 J/m², with a bare work function of 4.66 eV for Pd₂Ge and Ni–Pd nearest across (its joined cell's furthest atom, of Pd, moved 1.06 Å)"], "bonding": "shortest distance across 2.41 Å (Ni–Ge, the film's atom first); contacts within 1.17 times their covalent radii and 0.7 Å of both atoms' shortest: Ni–Ge 3.4 per nm² at 2.41–2.56 Å, Zr–Pd 24.1 per nm² at 2.54–3.25 Å, Ni–Pd 7.7 per nm² at 2.59–2.97 Å, Zr–Ge 9.5 per nm² at 2.66–3.15 Å", "structure": {"cell_A": [[0.0, 6.668, 0.0], [-17.423, 0.0, 0.0], [0.0, 0.0, 35.84]], "symbols": "Pd Pd Ge Pd Ge Pd Pd Ge Pd Pd Pd Ge Pd Ge Pd Pd Ge Pd Pd Pd Ge Pd Ge Pd Pd Ge Pd Pd Pd Ge Pd Ge Pd Pd Ge Pd Pd Pd Ge Pd Ge Pd Pd Ge Pd Pd Pd Ge Pd Ge Pd Pd Ge Pd Pd Pd Ge Pd Ge Pd Pd Ge Pd Pd Pd Ge Pd Ge Pd Pd Ge Pd Pd Pd Ge Pd Ge Pd Pd Ge Pd Pd Pd Ge Pd Ge Pd Pd Ge Pd Zr Ni Zr Zr Ni Zr Zr Ni Zr Zr Ni Zr Zr Ni Zr Zr Ni Zr Zr Ni Zr Zr Ni Zr Zr Ni Zr Zr Ni Zr Zr Ni Zr Zr Ni Zr Zr Ni Zr Zr Ni Zr Zr Ni Zr Zr Ni Zr Zr Ni Zr Zr Ni Zr Zr Ni Zr Zr Ni Zr Zr Ni Zr Zr Ni Zr Zr Ni Zr Zr Ni Zr", "substrate_atoms": 90, "positions_from_the_learned_potential_A": [[-13.94, 2.73, 7.46], [-12.2, 5.05, 7.21], [-13.94, 0.13, 7.11], [-12.2, 0.9, 8.68], [-12.2, 3.39, 9.07], [-13.94, 5.43, 9.46], [-13.94, 1.99, 10.67], [-12.2, 0.0, 11.0], [-12.2, 4.22, 11.38], [-13.95, 5.94, 12.77], [-12.16, 1.56, 12.91], [-13.93, 3.3, 12.9], [-12.28, 4.35, 14.38], [-11.88, 0.08, 14.91], [-13.65, 1.86, 15.28], [-14.66, 3.64, 17.69], [-12.3, 3.56, 16.7], [-13.4, 5.88, 16.59], [-10.45, 2.73, 7.46], [-8.71, 5.05, 7.21], [-10.45, 0.13, 7.11], [-8.71, 0.9, 8.68], [-8.71, 3.39, 9.07], [-10.45, 5.43, 9.46], [-10.45, 1.99, 10.67], [-8.71, 0.0, 11.0], [-8.71, 4.22, 11.38], [-10.45, 5.95, 12.84], [-8.83, 1.58, 12.84], [-10.46, 3.4, 12.95], [-8.63, 4.3, 14.46], [-9.05, 0.09, 14.88], [-10.55, 2.18, 15.24], [-10.37, 5.03, 16.47], [-8.67, 3.02, 16.7], [-9.74, 0.68, 17.58], [-6.97, 2.73, 7.46], [-5.23, 5.05, 7.21], [-6.97, 0.13, 7.11], [-5.23, 0.9, 8.68], [-5.23, 3.39, 9.07], [-6.97, 5.43, 9.46], [-6.97, 1.99, 10.67], [-5.23, 0.0, 11.0], [-5.23, 4.22, 11.38], [-6.91, 6.01, 12.93], [-5.19, 1.62, 12.91], [-6.94, 3.39, 12.94], [-5.32, 4.21, 14.88], [-5.28, 0.12, 14.84], [-7.23, 1.88, 14.94], [-7.17, 5.98, 16.29], [-5.51, 4.15, 17.54], [-5.64, 1.66, 16.96], [-3.48, 2.73, 7.46], [-1.74, 5.05, 7.21], [-3.48, 0.13, 7.11], [-1.74, 0.9, 8.68], [-1.74, 3.39, 9.07], [-3.49, 5.43, 9.46], [-3.49, 1.99, 10.67], [-1.74, 0.0, 11.0], [-1.74, 4.22, 11.38], [-3.56, 5.94, 12.98], [-1.81, 1.58, 12.88], [-3.54, 3.41, 13.02], [-1.74, 4.19, 14.47], [-1.87, 0.03, 14.86], [-3.41, 2.0, 15.26], [-3.62, 6.08, 16.57], [-2.43, 3.78, 16.8], [-1.18, 0.71, 17.61], [-17.42, 2.73, 7.46], [-15.68, 5.05, 7.21], [-17.42, 0.13, 7.11], [-15.68, 0.9, 8.68], [-15.68, 3.39, 9.07], [-0.0, 5.43, 9.46], [-0.0, 1.99, 10.67], [-15.68, 0.0, 11.0], [-15.68, 4.22, 11.38], [-17.39, 5.93, 12.95], [-15.61, 1.54, 12.93], [-17.37, 3.33, 12.98], [-15.49, 4.0, 14.68], [-15.34, 6.54, 14.76], [-17.42, 1.69, 15.0], [-17.32, 5.58, 15.93], [-17.04, 3.13, 16.9], [-15.59, 0.9, 17.0], [-16.33, 3.95, 28.73], [-10.07, 2.91, 28.43], [-12.73, 4.05, 28.15], [-14.42, 1.87, 26.96], [-16.97, 2.93, 26.6], [-10.96, 1.86, 26.29], [-12.71, 3.99, 24.99], [-15.3, 2.93, 24.64], [-13.56, 0.68, 24.31], [-10.93, 1.85, 23.02], [-13.53, 2.9, 22.71], [-16.13, 1.84, 22.43], [-13.51, 0.62, 21.09], [-11.87, 2.86, 20.63], [-14.34, 3.96, 20.46], [-16.18, 1.82, 19.35], [-10.24, 3.01, 18.6], [-12.71, 1.44, 18.23], [-3.26, 0.61, 28.73], [-14.42, 6.25, 28.43], [-17.09, 0.72, 28.15], [-1.35, 5.21, 26.96], [-3.91, 6.27, 26.6], [-15.31, 5.2, 26.29], [-17.07, 0.66, 24.99], [-2.24, 6.26, 24.64], [-0.49, 4.01, 24.31], [-15.27, 5.16, 23.09], [-0.49, 6.25, 22.75], [-3.12, 5.19, 22.37], [-0.5, 4.0, 21.15], [-16.17, 6.23, 20.86], [-1.34, 0.71, 20.52], [-3.0, 5.18, 19.16], [-14.45, 6.16, 18.95], [-16.94, 5.38, 18.57], [-7.62, 3.95, 28.73], [-1.36, 2.91, 28.43], [-4.02, 4.05, 28.15], [-5.71, 1.87, 26.96], [-8.26, 2.93, 26.6], [-2.24, 1.86, 26.29], [-4.0, 3.99, 24.99], [-6.59, 2.93, 24.64], [-4.85, 0.68, 24.31], [-2.26, 1.85, 23.08], [-4.88, 2.92, 22.68], [-7.46, 1.85, 22.3], [-4.85, 0.64, 21.02], [-3.12, 2.93, 20.75], [-5.67, 4.0, 20.37], [-7.46, 1.8, 18.95], [-1.23, 3.08, 18.81], [-3.58, 1.82, 18.46], [-11.97, 0.61, 28.73], [-5.71, 6.25, 28.43], [-8.37, 0.72, 28.15], [-10.06, 5.21, 26.96], [-12.62, 6.27, 26.6], [-6.6, 5.2, 26.29], [-8.36, 0.66, 24.99], [-10.95, 6.26, 24.64], [-9.2, 4.01, 24.31], [-6.61, 5.17, 23.03], [-9.19, 6.27, 22.66], [-11.74, 5.15, 22.35], [-9.24, 3.97, 21.03], [-7.46, 6.29, 20.7], [-10.1, 0.73, 20.33], [-11.77, 5.08, 19.06], [-5.65, 6.29, 18.67], [-8.24, 5.16, 18.55]], "relaxed_positions_A": [[-13.94, 2.73, 7.46], [-12.2, 5.05, 7.21], [-13.94, 0.13, 7.11], [-12.2, 0.9, 8.68], [-12.2, 3.39, 9.07], [-13.94, 5.43, 9.46], [-13.94, 1.99, 10.67], [-12.2, 0.0, 11.0], [-12.2, 4.22, 11.38], [-13.94, 5.93, 12.78], [-12.16, 1.55, 12.91], [-13.93, 3.29, 12.91], [-12.26, 4.35, 14.39], [-11.89, 0.1, 14.93], [-13.65, 1.9, 15.28], [-14.62, 3.67, 17.75], [-12.33, 3.56, 16.71], [-13.42, 5.88, 16.59], [-10.45, 2.73, 7.46], [-8.71, 5.05, 7.21], [-10.45, 0.13, 7.11], [-8.71, 0.9, 8.68], [-8.71, 3.39, 9.07], [-10.45, 5.43, 9.46], [-10.45, 1.99, 10.67], [-8.71, 0.0, 11.0], [-8.71, 4.22, 11.38], [-10.45, 5.94, 12.84], [-8.81, 1.57, 12.86], [-10.46, 3.39, 12.94], [-8.67, 4.27, 14.48], [-9.06, 0.07, 14.9], [-10.56, 2.18, 15.28], [-10.4, 5.04, 16.51], [-8.69, 3.02, 16.74], [-9.71, 0.69, 17.6], [-6.97, 2.73, 7.46], [-5.23, 5.05, 7.21], [-6.97, 0.13, 7.11], [-5.23, 0.9, 8.68], [-5.23, 3.39, 9.07], [-6.97, 5.43, 9.46], [-6.97, 1.99, 10.67], [-5.23, 0.0, 11.0], [-5.23, 4.22, 11.38], [-6.93, 5.98, 12.95], [-5.22, 1.61, 12.93], [-6.95, 3.38, 12.97], [-5.3, 4.16, 14.89], [-5.28, 0.06, 14.83], [-7.25, 1.85, 14.99], [-7.19, 5.91, 16.3], [-5.56, 4.05, 17.55], [-5.57, 1.55, 16.93], [-3.48, 2.73, 7.46], [-1.74, 5.05, 7.21], [-3.48, 0.13, 7.11], [-1.74, 0.9, 8.68], [-1.74, 3.39, 9.07], [-3.49, 5.43, 9.46], [-3.49, 1.99, 10.67], [-1.74, 0.0, 11.0], [-1.74, 4.22, 11.38], [-3.56, 5.93, 13.0], [-1.8, 1.58, 12.88], [-3.55, 3.38, 13.01], [-1.77, 4.17, 14.51], [-1.85, 0.02, 14.86], [-3.4, 1.93, 15.25], [-3.58, 5.93, 16.54], [-2.36, 3.69, 16.81], [-1.21, 0.7, 17.58], [-17.42, 2.73, 7.46], [-15.68, 5.05, 7.21], [-17.42, 0.13, 7.11], [-15.68, 0.9, 8.68], [-15.68, 3.39, 9.07], [-0.0, 5.43, 9.46], [-0.0, 1.99, 10.67], [-15.68, 0.0, 11.0], [-15.68, 4.22, 11.38], [-17.41, 5.92, 12.94], [-15.63, 1.54, 12.94], [-17.38, 3.33, 12.97], [-15.51, 4.01, 14.66], [-15.32, 6.53, 14.76], [-17.44, 1.71, 15.02], [-17.31, 5.58, 15.92], [-16.94, 3.14, 16.88], [-15.58, 0.93, 17.0], [-16.33, 3.97, 28.69], [-10.07, 2.94, 28.39], [-12.73, 4.08, 28.11], [-14.42, 1.9, 26.92], [-16.98, 2.96, 26.56], [-10.96, 1.89, 26.26], [-12.72, 4.02, 24.95], [-15.31, 2.95, 24.61], [-13.56, 0.7, 24.28], [-10.94, 1.88, 23.01], [-13.54, 2.93, 22.69], [-16.16, 1.86, 22.42], [-13.5, 0.64, 21.1], [-11.87, 2.86, 20.63], [-14.33, 3.99, 20.48], [-16.16, 1.81, 19.36], [-10.23, 3.02, 18.62], [-12.62, 1.42, 18.26], [-3.27, 0.64, 28.69], [-14.43, 6.27, 28.39], [-17.09, 0.74, 28.11], [-1.36, 5.23, 26.92], [-3.91, 6.29, 26.56], [-15.32, 5.22, 26.26], [-17.07, 0.68, 24.95], [-2.24, 6.29, 24.61], [-0.5, 4.04, 24.28], [-15.28, 5.19, 23.1], [-0.51, 6.29, 22.75], [-3.13, 5.21, 22.39], [-0.51, 4.05, 21.17], [-16.18, 6.24, 20.86], [-1.35, 0.7, 20.53], [-2.96, 5.19, 19.18], [-14.47, 6.17, 18.95], [-17.0, 5.38, 18.57], [-7.62, 3.97, 28.69], [-1.36, 2.94, 28.39], [-4.02, 4.08, 28.11], [-5.71, 1.9, 26.92], [-8.27, 2.96, 26.56], [-2.25, 1.89, 26.26], [-4.01, 4.02, 24.95], [-6.6, 2.95, 24.61], [-4.85, 0.7, 24.28], [-2.27, 1.9, 23.08], [-4.88, 2.94, 22.66], [-7.47, 1.87, 22.29], [-4.83, 0.67, 21.03], [-3.09, 2.95, 20.76], [-5.62, 4.01, 20.38], [-7.36, 1.78, 18.95], [-1.19, 3.05, 18.81], [-3.57, 1.79, 18.48], [-11.98, 0.64, 28.69], [-5.72, 6.27, 28.39], [-8.38, 0.74, 28.11], [-10.07, 5.23, 26.92], [-12.62, 6.29, 26.56], [-6.6, 5.22, 26.26], [-8.36, 0.68, 24.95], [-10.95, 6.29, 24.61], [-9.21, 4.04, 24.28], [-6.6, 5.19, 23.02], [-9.2, 6.29, 22.65], [-11.75, 5.16, 22.36], [-9.24, 3.95, 21.05], [-7.43, 6.31, 20.7], [-10.04, 0.73, 20.35], [-11.74, 5.08, 19.09], [-5.62, 6.24, 18.68], [-8.21, 5.16, 18.58]], "largest_force_eV_per_A": 0.025}, "notes_on_the_results": {"warnings": ["The joined cell has rearranged, moving an atom of Pd in Pd₂Ge by 2.3 Å, and another search could end elsewhere.", "The crystals have begun to react or mix, and the values include that. These atoms have lost at least half of their shortest bonds to their own crystal, and are bonded to the other: 1 Ge of Pd₂Ge (from Pd to Ni)."]}, "run_times": ["structure search with the learned potential PET-MAD and D3 (162 atoms): 438 s on 16 vCPUs (AMD EPYC).", "r²SCAN+rVV10 relaxation of a slab in our DFT code, 7 runs (72 to 162 atoms): 194 to 1,358 s each on 16 vCPUs (AMD EPYC, Intel Xeon).", "r²SCAN+rVV10 single point of a slab in our DFT code, 3 runs (162 atoms): 326 to 583 s each on 60 vCPUs (AMD EPYC, Intel Xeon).", "r²SCAN+rVV10 single point of a slab in our DFT code, 4 runs (72 to 90 atoms): 130 to 310 s each on 16 vCPUs (AMD EPYC, Intel Xeon)."]}